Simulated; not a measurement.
{"material": "amorphous Al₀.₅Ti₀.₅O₁.₂₇N₀.₃₂ on GaN", "family": "amorphous insulators on GaN and silicon carbide", "design": {"channel": "GaN", "host": "Ti", "guest": "Al", "share": 0.5, "nitrogen": 0.2}, "what": "one periodic stack of amorphous Al₀.₅Ti₀.₅O₁.₂₇N₀.₃₂ and GaN(0001), with two interfaces", "formula": "Al23Ga120Ti23H18N137O64", "method": "Quenched from the melt with the learned potential PET-MAD, and partly relaxed in r²SCAN with the channel's inner planes held. The barriers use this stack's line-up, HSE06 edges for the channel, and dielectric-dependent PBE0 edges for the vibrating glass. The channel is two mirrored halves, whose backs are capped with hydrogen and face each other across a gap.", "check_against_measurements": {"summary": "Barriers for holes were compared with 18 photoemission values from three groups, mostly of simple oxides on GaN. A change of insulator within one group's values was 0.63 eV off, against 1.03 eV for predicting no change, but among the metal oxides alone it was hardly better than predicting no change. Barriers for electrons failed the same check (1.6 eV off, no better than no change), and oxynitrides, the interface's own dipole and the other properties are unchecked.", "properties": {"barrier for holes": {"bar": "missed, with an error in a change of 0.63 eV, where 0.5 was allowed and predicting no change gives 1.03", "least_change_taken_as_resolved": "0.65 eV"}}, "failed": {"barrier for electrons": "an error in a change of 1.63 eV, against a bar of 0.50 and 1.60 for predicting no change"}}, "known_limit": "Against 12 measured cases on GaN and SiC, ten of this method's conduction edges were within about 0.8 eV, as often high as low. MgO's was about 3 eV too low, and that of an oxide of Al and Ti 1.5 eV too high. So a change in the barrier for electrons between insulators was no better than predicting none.", "caveats": ["By our own rule, a cell is partly crystallised if its cations' strongest Bragg peak is over half a perfect crystal's. Glassy ones have 0.15 to 0.4 of it, and some lie between.", "The hybrid's gaps of these glasses can miss those of real films by about 2 eV either way. Silica's is 9.9 eV against a measured 8.9 (Afanas'ev and Stesmans, 2000), and MgO's barriers on GaN are 2.3 eV for holes and 0.1 for electrons, against a measured 1.2 and 2.8 (Supardan and colleagues, 2019)."], "why_null": "On GaN, this method put the conduction edge about 3 eV too low for MgO, and 1.5 eV too high for an oxide of Al and Ti, so it gives no barrier for electrons for insulators like those.", "against_photoemission": "This very pair wasn't compared. In the check's Al₀.₆₄Ti₀.₃₆O₁.₆₈ on GaN, the insulator's conduction edge over the channel's valence edge is 1.55 eV above one group's measured value, and the barrier for holes is 0.66 eV above one group's measured value. Nitrogen moves the valence edge, and this design may miss by another amount.", "quench_ps": 13.8, "partly_crystallised": false, "strongest_bragg_peak_of_the_cations": 0.236, "barriers_ev": {"electrons": null, "holes": 0.55}, "r2scan_gap_at_one_k_point_ev": 1.602, "largest_force_left_ev_angstrom": 0.094, "structure_from_learned_potential": {"lattice_angstrom": [[9.567, 5.524, 0.0], [-9.567, 5.524, 0.0], [0.0, 0.0, 45.727]], "sites_fractional": [["Ga", 0.004, 0.5046, 0.6121], ["Ga", 0.1707, 0.8348, 0.614], ["Ga", 0.9994, 0.0058, 0.6146], ["Ga", 0.1704, 0.3362, 0.6129], ["Ga", 0.3377, 0.6697, 0.6116], ["Ga", 0.3392, 0.17, 0.6181], ["Ga", 0.5036, 0.5053, 0.611], ["Ga", 0.6706, 0.8383, 0.6134], ["Ga", 0.5034, 0.0012, 0.6124], ["Ga", 0.6677, 0.3386, 0.6111], ["Ga", 0.8347, 0.6693, 0.6111], ["Ga", 0.8339, 0.178, 0.6175], ["N", 0.1715, 0.6709, 0.5986], ["N", 0.3351, 0.0049, 0.6008], ["N", 0.1711, 0.1668, 0.6011], ["N", 0.334, 0.5012, 0.5984], ["N", 0.5053, 0.8361, 0.5983], ["N", 0.4982, 0.3339, 0.5993], ["N", 0.6701, 0.6723, 0.5981], ["N", 0.8345, 0.009, 0.6006], ["N", 0.6684, 0.1707, 0.5997], ["N", 0.8365, 0.504, 0.5981], ["N", 0.004, 0.8395, 0.6008], ["N", 0.0043, 0.3374, 0.5996], ["Ga", 0.1673, 0.6673, 0.5564], ["Ga", 0.3334, 0.0015, 0.5576], ["Ga", 0.168, 0.1663, 0.5578], ["Ga", 0.3327, 0.4998, 0.5562], ["Ga", 0.5011, 0.8337, 0.5563], ["Ga", 0.4986, 0.3321, 0.5568], ["Ga", 0.667, 0.6678, 0.556], ["Ga", 0.8335, 0.0019, 0.5577], ["Ga", 0.6679, 0.1669, 0.557], ["Ga", 0.8339, 0.5004, 0.556], ["Ga", 0.0012, 0.835, 0.5572], ["Ga", 0.0001, 0.3331, 0.5571], ["N", 0.0, 0.5, 0.5428], ["N", 0.1667, 0.8333, 0.5428], ["N", 0.0, 0.0, 0.5428], ["N", 0.1667, 0.3333, 0.5428], ["N", 0.3333, 0.6667, 0.5428], ["N", 0.3333, 0.1667, 0.5428], ["N", 0.5, 0.5, 0.5428], ["N", 0.6667, 0.8333, 0.5428], ["N", 0.5, 0.0, 0.5428], ["N", 0.6667, 0.3333, 0.5428], ["N", 0.8333, 0.6667, 0.5428], ["N", 0.8333, 0.1667, 0.5428], ["Ga", 0.0, 0.5, 0.5], ["Ga", 0.1667, 0.8333, 0.5], ["Ga", 0.0, 0.0, 0.5], ["Ga", 0.1667, 0.3333, 0.5], ["Ga", 0.3333, 0.6667, 0.5], ["Ga", 0.3333, 0.1667, 0.5], ["Ga", 0.5, 0.5, 0.5], ["Ga", 0.6667, 0.8333, 0.5], ["Ga", 0.5, 0.0, 0.5], ["Ga", 0.6667, 0.3333, 0.5], ["Ga", 0.8333, 0.6667, 0.5], ["Ga", 0.8333, 0.1667, 0.5], ["N", 0.1667, 0.6667, 0.486], ["N", 0.3333, 1.0, 0.486], ["N", 0.1667, 0.1667, 0.486], ["N", 0.3333, 0.5, 0.486], ["N", 0.5, 0.8333, 0.486], ["N", 0.5, 0.3333, 0.486], ["N", 0.6667, 0.6667, 0.486], ["N", 0.8333, 1.0, 0.486], ["N", 0.6667, 0.1667, 0.486], ["N", 0.8333, 0.5, 0.486], ["N", 0.0, 0.8333, 0.486], ["N", 1.0, 0.3333, 0.486], ["Ga", 0.1667, 0.6667, 0.4432], ["Ga", 0.3333, 1.0, 0.4432], ["Ga", 0.1667, 0.1667, 0.4432], ["Ga", 0.3333, 0.5, 0.4432], ["Ga", 0.5, 0.8333, 0.4432], ["Ga", 0.5, 0.3333, 0.4432], ["Ga", 0.6667, 0.6667, 0.4432], ["Ga", 0.8333, 1.0, 0.4432], ["Ga", 0.6667, 0.1667, 0.4432], ["Ga", 0.8333, 0.5, 0.4432], ["Ga", 0.0, 0.8333, 0.4432], ["Ga", 1.0, 0.3333, 0.4432], ["N", 0.0, 0.5, 0.4292], ["N", 0.1667, 0.8333, 0.4292], ["N", 0.0, 0.0, 0.4292], ["N", 0.1667, 0.3333, 0.4292], ["N", 0.3333, 0.6667, 0.4292], ["N", 0.3333, 0.1667, 0.4292], ["N", 0.5, 0.5, 0.4292], ["N", 0.6667, 0.8333, 0.4292], ["N", 0.5, 0.0, 0.4292], ["N", 0.6667, 0.3333, 0.4292], ["N", 0.8333, 0.6667, 0.4292], ["N", 0.8333, 0.1667, 0.4292], ["Ga", 0.0, 0.5, 0.3864], ["Ga", 0.1667, 0.8333, 0.3864], ["Ga", 0.0, 0.0, 0.3864], ["Ga", 0.1667, 0.3333, 0.3864], ["Ga", 0.3333, 0.6667, 0.3864], ["Ga", 0.3333, 0.1667, 0.3864], ["Ga", 0.5, 0.5, 0.3864], ["Ga", 0.6667, 0.8333, 0.3864], ["Ga", 0.5, 0.0, 0.3864], ["Ga", 0.6667, 0.3333, 0.3864], ["Ga", 0.8333, 0.6667, 0.3864], ["Ga", 0.8333, 0.1667, 0.3864], ["N", 0.1667, 0.6667, 0.3724], ["N", 0.3333, 1.0, 0.3724], ["N", 0.1667, 0.1667, 0.3724], ["N", 0.3333, 0.5, 0.3724], ["N", 0.5, 0.8333, 0.3724], ["N", 0.5, 0.3333, 0.3724], ["N", 0.6667, 0.6667, 0.3724], ["N", 0.8333, 1.0, 0.3724], ["N", 0.6667, 0.1667, 0.3724], ["N", 0.8333, 0.5, 0.3724], ["N", 0.0, 0.8333, 0.3724], ["N", 1.0, 0.3333, 0.3724], ["H", 0.3333, 1.0, 0.3501], ["H", 0.1667, 0.1667, 0.3501], ["H", 0.3333, 0.5, 0.3501], ["H", 0.5, 0.8333, 0.3501], ["H", 0.6667, 0.6667, 0.3501], ["H", 0.6667, 0.1667, 0.3501], ["H", 0.8333, 0.5, 0.3501], ["H", 0.0, 0.8333, 0.3501], ["H", 1.0, 0.3333, 0.3501], ["Ga", 0.9991, 0.5022, 0.0009], ["Ga", 0.169, 0.8417, 0.0007], ["Ga", 0.0042, 0.0085, 0.9996], ["Ga", 0.1697, 0.3399, 0.9993], ["Ga", 0.3361, 0.6714, 0.0016], ["Ga", 0.3402, 0.1729, 0.9986], ["Ga", 0.5005, 0.5021, 0.0018], ["Ga", 0.6645, 0.8372, 0.0029], ["Ga", 0.4982, 0.0044, 0.9997], ["Ga", 0.6675, 0.3365, 0.0004], ["Ga", 0.8375, 0.6784, 0.0001], ["Ga", 0.8354, 0.1695, 0.9966], ["N", 0.1672, 0.6712, 0.0132], ["N", 0.3347, 0.0046, 0.0147], ["N", 0.1733, 0.1745, 0.0131], ["N", 0.3342, 0.5047, 0.0146], ["N", 0.4986, 0.8379, 0.0147], ["N", 0.5034, 0.337, 0.0152], ["N", 0.6675, 0.6706, 0.0143], ["N", 0.8335, 0.0046, 0.0141], ["N", 0.6684, 0.168, 0.0129], ["N", 0.8353, 0.5083, 0.0133], ["N", 0.004, 0.8419, 0.0149], ["N", 1.0, 0.3358, 0.0141], ["Ga", 0.1665, 0.6673, 0.0567], ["Ga", 0.3338, 0.001, 0.0568], ["Ga", 0.1681, 0.1678, 0.0561], ["Ga", 0.3329, 0.4998, 0.0571], ["Ga", 0.4997, 0.8343, 0.0574], ["Ga", 0.5001, 0.3329, 0.0571], ["Ga", 0.667, 0.6668, 0.0571], ["Ga", 0.8343, 0.0019, 0.0566], ["Ga", 0.6676, 0.1665, 0.056], ["Ga", 0.8335, 0.5012, 0.0566], ["Ga", 0.0007, 0.8348, 0.057], ["Ga", 0.9997, 0.3327, 0.0564], ["N", 0.0, 0.5, 0.0708], ["N", 0.1667, 0.8333, 0.0708], ["N", 0.0, 0.0, 0.0708], ["N", 0.1667, 0.3333, 0.0708], ["N", 0.3333, 0.6667, 0.0708], ["N", 0.3333, 0.1667, 0.0708], ["N", 0.5, 0.5, 0.0708], ["N", 0.6667, 0.8333, 0.0708], ["N", 0.5, 0.0, 0.0708], ["N", 0.6667, 0.3333, 0.0708], ["N", 0.8333, 0.6667, 0.0708], ["N", 0.8333, 0.1667, 0.0708], ["Ga", 0.0, 0.5, 0.1136], ["Ga", 0.1667, 0.8333, 0.1136], ["Ga", 0.0, 0.0, 0.1136], ["Ga", 0.1667, 0.3333, 0.1136], ["Ga", 0.3333, 0.6667, 0.1136], ["Ga", 0.3333, 0.1667, 0.1136], ["Ga", 0.5, 0.5, 0.1136], ["Ga", 0.6667, 0.8333, 0.1136], ["Ga", 0.5, 0.0, 0.1136], ["Ga", 0.6667, 0.3333, 0.1136], ["Ga", 0.8333, 0.6667, 0.1136], ["Ga", 0.8333, 0.1667, 0.1136], ["N", 0.1667, 0.6667, 0.1276], ["N", 0.3333, 1.0, 0.1276], ["N", 0.1667, 0.1667, 0.1276], ["N", 0.3333, 0.5, 0.1276], ["N", 0.5, 0.8333, 0.1276], ["N", 0.5, 0.3333, 0.1276], ["N", 0.6667, 0.6667, 0.1276], ["N", 0.8333, 1.0, 0.1276], ["N", 0.6667, 0.1667, 0.1276], ["N", 0.8333, 0.5, 0.1276], ["N", 0.0, 0.8333, 0.1276], ["N", 1.0, 0.3333, 0.1276], ["Ga", 0.1667, 0.6667, 0.1704], ["Ga", 0.3333, 1.0, 0.1704], ["Ga", 0.1667, 0.1667, 0.1704], ["Ga", 0.3333, 0.5, 0.1704], ["Ga", 0.5, 0.8333, 0.1704], ["Ga", 0.5, 0.3333, 0.1704], ["Ga", 0.6667, 0.6667, 0.1704], ["Ga", 0.8333, 1.0, 0.1704], ["Ga", 0.6667, 0.1667, 0.1704], ["Ga", 0.8333, 0.5, 0.1704], ["Ga", 0.0, 0.8333, 0.1704], ["Ga", 1.0, 0.3333, 0.1704], ["N", 0.0, 0.5, 0.1844], ["N", 0.1667, 0.8333, 0.1844], ["N", 0.0, 0.0, 0.1844], ["N", 0.1667, 0.3333, 0.1844], ["N", 0.3333, 0.6667, 0.1844], ["N", 0.3333, 0.1667, 0.1844], ["N", 0.5, 0.5, 0.1844], ["N", 0.6667, 0.8333, 0.1844], ["N", 0.5, 0.0, 0.1844], ["N", 0.6667, 0.3333, 0.1844], ["N", 0.8333, 0.6667, 0.1844], ["N", 0.8333, 0.1667, 0.1844], ["Ga", 0.0, 0.5, 0.2272], ["Ga", 0.1667, 0.8333, 0.2272], ["Ga", 0.0, 0.0, 0.2272], ["Ga", 0.1667, 0.3333, 0.2272], ["Ga", 0.3333, 0.6667, 0.2272], ["Ga", 0.3333, 0.1667, 0.2272], ["Ga", 0.5, 0.5, 0.2272], ["Ga", 0.6667, 0.8333, 0.2272], ["Ga", 0.5, 0.0, 0.2272], ["Ga", 0.6667, 0.3333, 0.2272], ["Ga", 0.8333, 0.6667, 0.2272], ["Ga", 0.8333, 0.1667, 0.2272], ["N", 0.1667, 0.6667, 0.2412], ["N", 0.3333, 1.0, 0.2412], ["N", 0.1667, 0.1667, 0.2412], ["N", 0.3333, 0.5, 0.2412], ["N", 0.5, 0.8333, 0.2412], ["N", 0.5, 0.3333, 0.2412], ["N", 0.6667, 0.6667, 0.2412], ["N", 0.8333, 1.0, 0.2412], ["N", 0.6667, 0.1667, 0.2412], ["N", 0.8333, 0.5, 0.2412], ["N", 0.0, 0.8333, 0.2412], ["N", 1.0, 0.3333, 0.2412], ["H", 0.3333, 1.0, 0.2635], ["H", 0.1667, 0.1667, 0.2635], ["H", 0.3333, 0.5, 0.2635], ["H", 0.5, 0.8333, 0.2635], ["H", 0.6667, 0.6667, 0.2635], ["H", 0.6667, 0.1667, 0.2635], ["H", 0.8333, 0.5, 0.2635], ["H", 0.0, 0.8333, 0.2635], ["H", 1.0, 0.3333, 0.2635], ["Ti", 0.0246, 0.8355, 0.935], ["N", 0.3713, 0.5029, 0.7026], ["O", 0.518, 0.3736, 0.6964], ["N", 0.8141, 0.3691, 0.9047], ["O", 0.4869, 0.4791, 0.9622], ["N", 0.8559, 0.9394, 0.7119], ["Ti", 0.943, 0.1201, 0.7372], ["Al", 0.2982, 0.616, 0.7152], ["N", 0.16, 0.3608, 0.9573], ["Al", 0.1102, 0.0332, 0.7887], ["Al", 0.4547, 0.1732, 0.6939], ["O", 0.3282, 0.4091, 0.8592], ["O", 0.743, 0.9889, 0.7568], ["Ti", 0.8253, 0.5938, 0.7678], ["O", 0.9832, 0.6865, 0.9143], ["N", 0.6712, 0.6642, 0.7015], ["N", 0.9839, 0.578, 0.761], ["Al", 0.4068, 0.0776, 0.7659], ["Al", 0.4789, 0.9531, 0.8853], ["O", 0.0005, 0.4964, 0.9589], ["Ti", 0.6657, 0.5316, 0.8374], ["N", 0.5057, 0.5164, 0.6521], ["Al", 0.8317, 0.3449, 0.9434], ["Ti", 0.1747, 0.74, 0.7627], ["Al", 0.3898, 0.5592, 0.8319], ["Ti", 0.1648, 0.3859, 0.8764], ["O", 0.8599, 0.7455, 0.9615], ["Ti", 0.7075, 0.8117, 0.7399], ["O", 0.1774, 0.6689, 0.7005], ["O", 0.095, 0.2099, 0.8993], ["O", 0.1759, 0.3131, 0.6539], ["Al", 0.0508, 0.454, 0.7642], ["N", 0.8035, 0.6658, 0.8638], ["O", 0.3759, 0.8514, 0.8525], ["O", 0.6847, 0.3456, 0.9602], ["Al", 0.9996, 0.8826, 0.7315], ["O", 0.6773, 0.3621, 0.6512], ["Ti", 0.5254, 0.3746, 0.9395], ["O", 0.3609, 0.1954, 0.66], ["O", 0.9846, 0.8035, 0.6962], ["O", 0.4892, 0.9747, 0.6517], ["O", 0.1013, 0.1732, 0.8088], ["O", 0.0343, 0.2164, 0.7062], ["O", 0.4652, 0.9623, 0.9595], ["O", 0.3389, 0.4428, 0.7987], ["O", 0.0454, 0.0433, 0.7534], ["O", 0.5754, 0.969, 0.8109], ["Ti", 0.8468, 0.8462, 0.6785], ["Ti", 0.0351, 0.662, 0.6785], ["Al", 0.6557, 0.2414, 0.8861], ["O", 0.5681, 0.6166, 0.8379], ["Ti", 0.9667, 0.7515, 0.8374], ["O", 0.6471, 0.2298, 0.7028], ["Ti", 0.012, 0.186, 0.9407], ["O", 0.0274, 0.8726, 0.8068], ["Al", 0.3812, 0.5918, 0.7751], ["O", 0.4939, 0.1113, 0.9051], ["O", 0.2928, 0.8451, 0.9041], ["O", 0.419, 0.329, 0.9069], ["O", 0.1765, 0.0009, 0.9137], ["N", 0.9831, 0.0217, 0.9587], ["O", 0.2847, 0.1602, 0.8574], ["O", 0.138, 0.8702, 0.7481], ["O", 0.178, 0.8108, 0.6544], ["Al", 0.3925, 0.843, 0.8107], ["N", 0.0623, 0.6642, 0.8543], ["N", 0.8579, 0.1972, 0.9549], ["Ti", 0.5435, 0.5209, 0.7269], ["O", 0.3422, 0.6747, 0.9591], ["N", 0.8595, 0.2227, 0.6579], ["O", 0.7556, 0.924, 0.8555], ["O", 0.1774, 0.5305, 0.9032], ["Al", 0.4379, 0.3245, 0.869], ["O", 0.3597, 0.9879, 0.6974], ["Ti", 0.3575, 0.8572, 0.6761], ["N", 0.3884, 0.1742, 0.9586], ["Ti", 0.2229, 0.7112, 0.8772], ["O", 0.8198, 0.1479, 0.8115], ["N", 0.5422, 0.6547, 0.7533], ["O", 0.8447, 0.7666, 0.7535], ["Ti", 0.3611, 0.3745, 0.6731], ["N", 0.666, 0.4603, 0.7497], ["O", 0.814, 0.5968, 0.8101], ["Al", 0.7036, 0.028, 0.8394], ["O", 0.648, 0.838, 0.9612], ["O", 0.0285, 0.3056, 0.8519], ["O", 0.6319, 0.3815, 0.8701], ["O", 0.6365, 0.0963, 0.8657], ["O", 0.3697, 0.6817, 0.6514], ["O", 0.9699, 0.0175, 0.6557], ["Ti", 0.3133, 0.2639, 0.8135], ["O", 0.8607, 0.8662, 0.9119], ["Al", 0.6879, 0.075, 0.7825], ["Ti", 0.5091, 0.679, 0.6737], ["Ti", 0.8118, 0.5388, 0.8971], ["O", 0.6773, 0.8191, 0.6546], ["O", 0.8247, 0.6725, 0.6521], ["O", 0.9618, 0.2708, 0.7591], ["Ti", 0.695, 0.5211, 0.6751], ["O", 0.6865, 0.5284, 0.9216], ["O", 0.4926, 0.3538, 0.829], ["O", 0.0084, 0.923, 0.8626], ["Al", 0.4974, 0.832, 0.9436], ["O", 0.4338, 0.1809, 0.7342], ["O", 0.5337, 0.8592, 0.9072], ["O", 0.2432, 0.57, 0.8498], ["O", 0.0528, 0.4325, 0.8034], ["N", 0.3054, 0.131, 0.7897], ["O", 0.8375, 0.4991, 0.6924], ["Al", 0.7805, 0.318, 0.6751], ["O", 0.3721, 0.9068, 0.774], ["O", 0.6104, 0.1682, 0.7677], ["N", 0.2363, 0.585, 0.7532], ["O", 0.17, 0.8665, 0.9599], ["O", 0.0047, 0.5336, 0.6516], ["O", 0.4512, 0.7756, 0.7022], ["Al", 0.8088, 0.8679, 0.9474], ["Ti", 0.1739, 0.5223, 0.9439], ["Al", 0.0014, 0.1926, 0.6686], ["O", 0.1951, 0.7276, 0.8037], ["Al", 0.117, 0.5792, 0.826], ["O", 0.4128, 0.6943, 0.8065], ["Ti", 0.1393, 0.0745, 0.8824], ["Al", 0.823, 0.8403, 0.8745], ["Ti", 0.3544, 0.029, 0.9364], ["Al", 0.6215, 0.2833, 0.7386], ["Al", 0.0007, 0.2563, 0.814]]}, "structure_after_r2scan": {"lattice_angstrom": [[9.567, 5.524, 0.0], [-9.567, 5.524, 0.0], [0.0, 0.0, 45.727]], "sites_fractional": [["Ga", 0.0026, 0.5007, 0.612], ["Ga", 0.1691, 0.8306, 0.6143], ["Ga", 0.9978, 0.001, 0.6147], ["Ga", 0.1683, 0.3318, 0.613], ["Ga", 0.3364, 0.6659, 0.6115], ["Ga", 0.3369, 0.165, 0.6179], ["Ga", 0.5014, 0.5008, 0.6112], ["Ga", 0.6688, 0.834, 0.6136], ["Ga", 0.5013, 0.9968, 0.6129], ["Ga", 0.6659, 0.3339, 0.6113], ["Ga", 0.8325, 0.6645, 0.6114], ["Ga", 0.8325, 0.1736, 0.6178], ["N", 0.1703, 0.6676, 0.5987], ["N", 0.3333, 0.0004, 0.6009], ["N", 0.1695, 0.1627, 0.601], ["N", 0.3321, 0.4971, 0.5985], ["N", 0.5041, 0.8327, 0.5985], ["N", 0.4967, 0.3298, 0.5994], ["N", 0.6685, 0.6684, 0.5982], ["N", 0.8331, 0.0046, 0.6007], ["N", 0.6667, 0.1663, 0.5999], ["N", 0.8346, 0.5, 0.5982], ["N", 0.0022, 0.835, 0.601], ["N", 0.0025, 0.3335, 0.5997], ["Ga", 0.1671, 0.667, 0.5565], ["Ga", 0.3333, 0.0009, 0.5577], ["Ga", 0.1677, 0.1657, 0.5578], ["Ga", 0.3325, 0.4993, 0.5563], ["Ga", 0.5011, 0.8335, 0.5564], ["Ga", 0.4985, 0.3318, 0.5569], ["Ga", 0.6668, 0.6674, 0.5562], ["Ga", 0.8331, 0.0013, 0.5578], ["Ga", 0.6676, 0.1662, 0.5572], ["Ga", 0.8336, 0.5, 0.5561], ["Ga", 0.0009, 0.8344, 0.5574], ["Ga", 1.0, 0.3327, 0.5572], ["N", 0.0, 0.5, 0.5428], ["N", 0.1667, 0.8333, 0.5428], ["N", 0.0, 0.0, 0.5428], ["N", 0.1667, 0.3333, 0.5428], ["N", 0.3333, 0.6667, 0.5428], ["N", 0.3333, 0.1667, 0.5428], ["N", 0.5, 0.5, 0.5428], ["N", 0.6667, 0.8333, 0.5428], ["N", 0.5, 0.0, 0.5428], ["N", 0.6667, 0.3333, 0.5428], ["N", 0.8333, 0.6667, 0.5428], ["N", 0.8333, 0.1667, 0.5428], ["Ga", 0.0, 0.5, 0.5], ["Ga", 0.1667, 0.8333, 0.5], ["Ga", 0.0, 0.0, 0.5], ["Ga", 0.1667, 0.3333, 0.5], ["Ga", 0.3333, 0.6667, 0.5], ["Ga", 0.3333, 0.1667, 0.5], ["Ga", 0.5, 0.5, 0.5], ["Ga", 0.6667, 0.8333, 0.5], ["Ga", 0.5, 0.0, 0.5], ["Ga", 0.6667, 0.3333, 0.5], ["Ga", 0.8333, 0.6667, 0.5], ["Ga", 0.8333, 0.1667, 0.5], ["N", 0.1667, 0.6667, 0.486], ["N", 0.3333, 1.0, 0.486], ["N", 0.1667, 0.1667, 0.486], ["N", 0.3333, 0.5, 0.486], ["N", 0.5, 0.8333, 0.486], ["N", 0.5, 0.3333, 0.486], ["N", 0.6667, 0.6667, 0.486], ["N", 0.8333, 1.0, 0.486], ["N", 0.6667, 0.1667, 0.486], ["N", 0.8333, 0.5, 0.486], ["N", 0.0, 0.8333, 0.486], ["N", 1.0, 0.3333, 0.486], ["Ga", 0.1667, 0.6667, 0.4432], ["Ga", 0.3333, 1.0, 0.4432], ["Ga", 0.1667, 0.1667, 0.4432], ["Ga", 0.3333, 0.5, 0.4432], ["Ga", 0.5, 0.8333, 0.4432], ["Ga", 0.5, 0.3333, 0.4432], ["Ga", 0.6667, 0.6667, 0.4432], ["Ga", 0.8333, 1.0, 0.4432], ["Ga", 0.6667, 0.1667, 0.4432], ["Ga", 0.8333, 0.5, 0.4432], ["Ga", 0.0, 0.8333, 0.4432], ["Ga", 1.0, 0.3333, 0.4432], ["N", 0.0, 0.5, 0.4292], ["N", 0.1667, 0.8333, 0.4292], ["N", 0.0, 0.0, 0.4292], ["N", 0.1667, 0.3333, 0.4292], ["N", 0.3333, 0.6667, 0.4292], ["N", 0.3333, 0.1667, 0.4292], ["N", 0.5, 0.5, 0.4292], ["N", 0.6667, 0.8333, 0.4292], ["N", 0.5, 0.0, 0.4292], ["N", 0.6667, 0.3333, 0.4292], ["N", 0.8333, 0.6667, 0.4292], ["N", 0.8333, 0.1667, 0.4292], ["Ga", 0.0, 0.5, 0.3864], ["Ga", 0.1667, 0.8333, 0.3864], ["Ga", 0.0, 0.0, 0.3864], ["Ga", 0.1667, 0.3333, 0.3864], ["Ga", 0.3333, 0.6667, 0.3864], ["Ga", 0.3333, 0.1667, 0.3864], ["Ga", 0.5, 0.5, 0.3864], ["Ga", 0.6667, 0.8333, 0.3864], ["Ga", 0.5, 0.0, 0.3864], ["Ga", 0.6667, 0.3333, 0.3864], ["Ga", 0.8333, 0.6667, 0.3864], ["Ga", 0.8333, 0.1667, 0.3864], ["N", 0.1667, 0.6667, 0.3724], ["N", 0.3333, 1.0, 0.3724], ["N", 0.1667, 0.1667, 0.3724], ["N", 0.3333, 0.5, 0.3724], ["N", 0.5, 0.8333, 0.3724], ["N", 0.5, 0.3333, 0.3724], ["N", 0.6667, 0.6667, 0.3724], ["N", 0.8333, 1.0, 0.3724], ["N", 0.6667, 0.1667, 0.3724], ["N", 0.8333, 0.5, 0.3724], ["N", 0.0, 0.8333, 0.3724], ["N", 1.0, 0.3333, 0.3724], ["H", 0.3333, 1.0, 0.3501], ["H", 0.1667, 0.1667, 0.3501], ["H", 0.3333, 0.5, 0.3501], ["H", 0.5, 0.8333, 0.3501], ["H", 0.6667, 0.6667, 0.3501], ["H", 0.6667, 0.1667, 0.3501], ["H", 0.8333, 0.5, 0.3501], ["H", 0.0, 0.8333, 0.3501], ["H", 1.0, 0.3333, 0.3501], ["Ga", 0.9975, 0.499, 0.0008], ["Ga", 0.1672, 0.8382, 0.0006], ["Ga", 0.0018, 0.0058, 0.9996], ["Ga", 0.1675, 0.3366, 0.9992], ["Ga", 0.3343, 0.668, 0.0015], ["Ga", 0.3388, 0.1693, 0.9985], ["Ga", 0.4987, 0.4989, 0.0014], ["Ga", 0.6633, 0.8348, 0.0028], ["Ga", 0.4966, 0.0006, 0.9995], ["Ga", 0.6657, 0.3337, 0.0005], ["Ga", 0.836, 0.6754, 0.0002], ["Ga", 0.8339, 0.1671, 0.9969], ["N", 0.1658, 0.6681, 0.0131], ["N", 0.3334, 0.0012, 0.0146], ["N", 0.1717, 0.1716, 0.013], ["N", 0.3327, 0.5018, 0.0145], ["N", 0.4973, 0.8347, 0.0147], ["N", 0.5018, 0.3342, 0.0151], ["N", 0.666, 0.6679, 0.0142], ["N", 0.8317, 0.0022, 0.0142], ["N", 0.6664, 0.1652, 0.0129], ["N", 0.8342, 0.5058, 0.0133], ["N", 0.0027, 0.8394, 0.0147], ["N", 0.9987, 0.3335, 0.0143], ["Ga", 0.1662, 0.6669, 0.0566], ["Ga", 0.3336, 0.0007, 0.0568], ["Ga", 0.168, 0.1675, 0.056], ["Ga", 0.3327, 0.4994, 0.057], ["Ga", 0.4995, 0.834, 0.0573], ["Ga", 0.4999, 0.3326, 0.057], ["Ga", 0.6668, 0.6664, 0.057], ["Ga", 0.8339, 0.0016, 0.0566], ["Ga", 0.6672, 0.166, 0.056], ["Ga", 0.8333, 0.5009, 0.0565], ["Ga", 0.0006, 0.8346, 0.0569], ["Ga", 0.9995, 0.3325, 0.0565], ["N", 0.0, 0.5, 0.0708], ["N", 0.1667, 0.8333, 0.0708], ["N", 0.0, 0.0, 0.0708], ["N", 0.1667, 0.3333, 0.0708], ["N", 0.3333, 0.6667, 0.0708], ["N", 0.3333, 0.1667, 0.0708], ["N", 0.5, 0.5, 0.0708], ["N", 0.6667, 0.8333, 0.0708], ["N", 0.5, 0.0, 0.0708], ["N", 0.6667, 0.3333, 0.0708], ["N", 0.8333, 0.6667, 0.0708], ["N", 0.8333, 0.1667, 0.0708], ["Ga", 0.0, 0.5, 0.1136], ["Ga", 0.1667, 0.8333, 0.1136], ["Ga", 0.0, 0.0, 0.1136], ["Ga", 0.1667, 0.3333, 0.1136], ["Ga", 0.3333, 0.6667, 0.1136], ["Ga", 0.3333, 0.1667, 0.1136], ["Ga", 0.5, 0.5, 0.1136], ["Ga", 0.6667, 0.8333, 0.1136], ["Ga", 0.5, 0.0, 0.1136], ["Ga", 0.6667, 0.3333, 0.1136], ["Ga", 0.8333, 0.6667, 0.1136], ["Ga", 0.8333, 0.1667, 0.1136], ["N", 0.1667, 0.6667, 0.1276], ["N", 0.3333, 1.0, 0.1276], ["N", 0.1667, 0.1667, 0.1276], ["N", 0.3333, 0.5, 0.1276], ["N", 0.5, 0.8333, 0.1276], ["N", 0.5, 0.3333, 0.1276], ["N", 0.6667, 0.6667, 0.1276], ["N", 0.8333, 1.0, 0.1276], ["N", 0.6667, 0.1667, 0.1276], ["N", 0.8333, 0.5, 0.1276], ["N", 0.0, 0.8333, 0.1276], ["N", 1.0, 0.3333, 0.1276], ["Ga", 0.1667, 0.6667, 0.1704], ["Ga", 0.3333, 1.0, 0.1704], ["Ga", 0.1667, 0.1667, 0.1704], ["Ga", 0.3333, 0.5, 0.1704], ["Ga", 0.5, 0.8333, 0.1704], ["Ga", 0.5, 0.3333, 0.1704], ["Ga", 0.6667, 0.6667, 0.1704], ["Ga", 0.8333, 1.0, 0.1704], ["Ga", 0.6667, 0.1667, 0.1704], ["Ga", 0.8333, 0.5, 0.1704], ["Ga", 0.0, 0.8333, 0.1704], ["Ga", 1.0, 0.3333, 0.1704], ["N", 0.0, 0.5, 0.1844], ["N", 0.1667, 0.8333, 0.1844], ["N", 0.0, 0.0, 0.1844], ["N", 0.1667, 0.3333, 0.1844], ["N", 0.3333, 0.6667, 0.1844], ["N", 0.3333, 0.1667, 0.1844], ["N", 0.5, 0.5, 0.1844], ["N", 0.6667, 0.8333, 0.1844], ["N", 0.5, 0.0, 0.1844], ["N", 0.6667, 0.3333, 0.1844], ["N", 0.8333, 0.6667, 0.1844], ["N", 0.8333, 0.1667, 0.1844], ["Ga", 0.0, 0.5, 0.2272], ["Ga", 0.1667, 0.8333, 0.2272], ["Ga", 0.0, 0.0, 0.2272], ["Ga", 0.1667, 0.3333, 0.2272], ["Ga", 0.3333, 0.6667, 0.2272], ["Ga", 0.3333, 0.1667, 0.2272], ["Ga", 0.5, 0.5, 0.2272], ["Ga", 0.6667, 0.8333, 0.2272], ["Ga", 0.5, 0.0, 0.2272], ["Ga", 0.6667, 0.3333, 0.2272], ["Ga", 0.8333, 0.6667, 0.2272], ["Ga", 0.8333, 0.1667, 0.2272], ["N", 0.1667, 0.6667, 0.2412], ["N", 0.3333, 1.0, 0.2412], ["N", 0.1667, 0.1667, 0.2412], ["N", 0.3333, 0.5, 0.2412], ["N", 0.5, 0.8333, 0.2412], ["N", 0.5, 0.3333, 0.2412], ["N", 0.6667, 0.6667, 0.2412], ["N", 0.8333, 1.0, 0.2412], ["N", 0.6667, 0.1667, 0.2412], ["N", 0.8333, 0.5, 0.2412], ["N", 0.0, 0.8333, 0.2412], ["N", 1.0, 0.3333, 0.2412], ["H", 0.3333, 1.0, 0.2635], ["H", 0.1667, 0.1667, 0.2635], ["H", 0.3333, 0.5, 0.2635], ["H", 0.5, 0.8333, 0.2635], ["H", 0.6667, 0.6667, 0.2635], ["H", 0.6667, 0.1667, 0.2635], ["H", 0.8333, 0.5, 0.2635], ["H", 0.0, 0.8333, 0.2635], ["H", 1.0, 0.3333, 0.2635], ["Ti", 0.0191, 0.8206, 0.9344], ["N", 0.3657, 0.4918, 0.7022], ["O", 0.5094, 0.3601, 0.6965], ["N", 0.8057, 0.3549, 0.9046], ["O", 0.4808, 0.4716, 0.9621], ["N", 0.8433, 0.9264, 0.7118], ["Ti", 0.9337, 0.104, 0.7365], ["Al", 0.2901, 0.6019, 0.7153], ["N", 0.1541, 0.3529, 0.9573], ["Al", 0.0991, 0.016, 0.7891], ["Al", 0.4471, 0.1601, 0.694], ["O", 0.317, 0.3909, 0.8594], ["O", 0.7333, 0.9693, 0.7579], ["Ti", 0.8167, 0.5786, 0.7679], ["O", 0.9765, 0.6717, 0.9139], ["N", 0.6653, 0.6501, 0.7015], ["N", 0.9751, 0.5626, 0.7617], ["Al", 0.3976, 0.0608, 0.7659], ["Al", 0.4663, 0.9373, 0.8851], ["O", 0.9968, 0.4894, 0.9589], ["Ti", 0.6545, 0.5135, 0.8377], ["N", 0.5007, 0.5055, 0.6523], ["Al", 0.8265, 0.3379, 0.9434], ["Ti", 0.167, 0.7243, 0.7629], ["Al", 0.3793, 0.5405, 0.8319], ["Ti", 0.1557, 0.3713, 0.8768], ["O", 0.857, 0.7383, 0.9614], ["Ti", 0.6986, 0.7965, 0.7406], ["O", 0.1709, 0.6555, 0.7002], ["O", 0.087, 0.1964, 0.8996], ["O", 0.1723, 0.3031, 0.6537], ["Al", 0.0382, 0.4348, 0.764], ["N", 0.794, 0.6499, 0.8641], ["O", 0.3652, 0.8345, 0.8523], ["O", 0.6806, 0.3395, 0.9604], ["Al", 0.9921, 0.8679, 0.732], ["O", 0.6726, 0.3503, 0.6514], ["Ti", 0.5196, 0.3662, 0.9396], ["O", 0.3564, 0.1837, 0.6599], ["O", 0.976, 0.7921, 0.6966], ["O", 0.4838, 0.9674, 0.652], ["O", 0.0917, 0.1558, 0.8098], ["O", 0.0371, 0.199, 0.7063], ["O", 0.4617, 0.9542, 0.9596], ["O", 0.3291, 0.4242, 0.7988], ["O", 0.0344, 0.027, 0.7539], ["O", 0.5668, 0.9514, 0.8112], ["Ti", 0.8391, 0.8351, 0.6784], ["Ti", 0.031, 0.6535, 0.6783], ["Al", 0.6466, 0.2255, 0.8863], ["O", 0.5575, 0.5989, 0.8382], ["Ti", 0.9553, 0.7307, 0.8367], ["O", 0.6394, 0.2162, 0.7027], ["Ti", 0.0062, 0.1781, 0.9405], ["O", 0.0163, 0.8545, 0.8067], ["Al", 0.3708, 0.5728, 0.775], ["O", 0.4826, 0.0965, 0.9048], ["O", 0.2817, 0.8293, 0.9036], ["O", 0.413, 0.3204, 0.9073], ["O", 0.1684, 0.9873, 0.9141], ["N", 0.9788, 0.0164, 0.9588], ["O", 0.2746, 0.141, 0.8587], ["O", 0.1291, 0.8541, 0.7486], ["O", 0.1741, 0.8028, 0.6545], ["Al", 0.3837, 0.8252, 0.8107], ["N", 0.0507, 0.6435, 0.8538], ["N", 0.8547, 0.1922, 0.9551], ["Ti", 0.5385, 0.5089, 0.7265], ["O", 0.3383, 0.6674, 0.9592], ["N", 0.8574, 0.2133, 0.6583], ["O", 0.7504, 0.9112, 0.856], ["O", 0.1667, 0.5144, 0.9035], ["Al", 0.4262, 0.3072, 0.8695], ["O", 0.3506, 0.9747, 0.6979], ["Ti", 0.3524, 0.8468, 0.6764], ["N", 0.3828, 0.1654, 0.9585], ["Ti", 0.2121, 0.6944, 0.8767], ["O", 0.8113, 0.131, 0.8119], ["N", 0.5334, 0.6372, 0.7535], ["O", 0.8368, 0.7516, 0.7535], ["Ti", 0.3567, 0.3635, 0.6731], ["N", 0.6598, 0.4445, 0.7494], ["O", 0.8019, 0.5781, 0.8105], ["Al", 0.6939, 0.0114, 0.8397], ["O", 0.6458, 0.8319, 0.9611], ["O", 0.0152, 0.2896, 0.8531], ["O", 0.6216, 0.3655, 0.8707], ["O", 0.6257, 0.0803, 0.8656], ["O", 0.3668, 0.6747, 0.6513], ["O", 0.9659, 0.0069, 0.6557], ["Ti", 0.3035, 0.2466, 0.8134], ["O", 0.8582, 0.8569, 0.9118], ["Al", 0.6807, 0.0587, 0.7829], ["Ti", 0.5024, 0.6676, 0.6738], ["Ti", 0.8021, 0.524, 0.897], ["O", 0.6718, 0.8076, 0.6547], ["O", 0.821, 0.6608, 0.6523], ["O", 0.9388, 0.254, 0.7562], ["Ti", 0.6915, 0.5092, 0.6753], ["O", 0.6815, 0.5192, 0.9219], ["O", 0.4808, 0.3346, 0.8297], ["O", 0.0001, 0.9052, 0.8625], ["Al", 0.4939, 0.8241, 0.9436], ["O", 0.4272, 0.1667, 0.7345], ["O", 0.5256, 0.8476, 0.9071], ["O", 0.2334, 0.5524, 0.8498], ["O", 0.0445, 0.4112, 0.8031], ["N", 0.2948, 0.1138, 0.7898], ["O", 0.8328, 0.4864, 0.6924], ["Al", 0.7744, 0.3047, 0.6755], ["O", 0.3624, 0.8898, 0.7741], ["O", 0.601, 0.15, 0.768], ["N", 0.2249, 0.5659, 0.753], ["O", 0.1664, 0.8561, 0.9598], ["O", 0.001, 0.5265, 0.6513], ["O", 0.4427, 0.7619, 0.7025], ["Al", 0.8066, 0.8604, 0.9472], ["Ti", 0.1704, 0.5155, 0.9439], ["Al", 0.9989, 0.1813, 0.669], ["O", 0.1872, 0.7096, 0.8037], ["Al", 0.1079, 0.56, 0.8255], ["O", 0.4023, 0.6752, 0.8065], ["Ti", 0.1265, 0.0571, 0.8826], ["Al", 0.8158, 0.8246, 0.8745], ["Ti", 0.3472, 0.0184, 0.9367], ["Al", 0.6144, 0.2661, 0.739], ["Al", 0.9912, 0.2383, 0.8158]]}, "definitions": "The barrier for holes is the channel's valence edge less the insulator's, and that for electrons is the insulator's conduction edge less the channel's. By our own rule, the glass's valence edge passes over one filled level for every 20 anions, which in oxides usually puts it 0.2 to 0.7 eV under the highest, and with nitrogen can put it further. Its conduction edge passes over up to as many empty levels that are spread over fewer than ten atoms.", "run_times": ["r²SCAN and HSE06 on the channel's crystal (4 atoms): 11 s on 16 vCPUs (Intel Xeon).", "melt, quench and vibrations of the glass with PET-MAD, 6 runs (114 atoms): 3,258 to 14,313 s each on 4 vCPUs (AMD EPYC).", "r²SCAN relaxation of the glass in the DFT code, 6 runs (114 atoms): 210 to 437 s each on 16 vCPUs (AMD EPYC, Intel Xeon).", "levels of the glass in the DFT code, once with HSE06 and twice with dielectric-dependent PBE0, 6 runs (114 atoms): 281 to 452 s each on 16 vCPUs (AMD EPYC, Intel Xeon).", "melt and quench of the insulator on the channel with PET-MAD, 10 runs (295 atoms): 728 to 14,176 s each on 16 vCPUs (AMD EPYC, Intel Xeon).", "r²SCAN relaxation of the stack in the DFT code, 10 runs (385 atoms): 306 to 834 s each on 16 vCPUs (AMD EPYC, Intel Xeon)."]}